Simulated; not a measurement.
{"formula": "GeSeS", "space_group": "Pmm2", "property": "dielectric response", "method": {"name": "r²SCAN perturbation theory for the field, and r²SCAN+rVV10 finite displacements for the vibrations, at 0 K", "program": "dft", "known_error": "In our tests against measurements, in r²SCAN, electronic permittivities were typically 5% off (81 crystals)."}, "caution": "Some of these results are doubtful; see the notes after them.", "values": {"static_permittivity": null, "electronic_permittivity": null, "ionic_permittivity": null, "refractive_index": null, "principal_refractive_indices": null, "birefringence": null, "reflectance_below_the_gap": null, "electronic_polarisability_Å3_per_formula_unit": null, "static_permittivity_tensor": null, "electronic_permittivity_tensor": null, "born_charges_e": null, "infrared_active_frequencies_cm-1": null, "permittivity_that_each_adds": null, "other_optical_frequencies_cm-1": null, "highest_polar_longitudinal_frequency_cm-1": null}, "structure": {"cell": {"a": 3.516, "b": 3.622, "c": 5.722}, "sites": [["Ge", "1a", 0, 0, 0], ["Se", "1b", 0, 0.5, 0.265], ["S", "1c", 0.5, 0, 0.7539]], "relaxed_in": "r²SCAN+rVV10", "starting_structure": "a calculated one from the Alexandria database"}, "ground_state": {"method": "r²SCAN+rVV10", "program": "dft", "energy_above_hull_meV_per_atom": 50, "magnetic_order": "none"}, "notes_on_the_results": {"notes": ["The numbers that follow are only as calculated, and are too unsure to count as results. In r²SCAN+rVV10 the least direct gap is only 0.27 eV, under our limit of 0.3 eV, below which the response to a field may not be converged.", "Electronic permittivity ε∞, with the ions held: 6.37 along a, 7.09 along b and 5.35 along c, with a mean of 6.27. Well below the gap and above the vibrations, the mean gives a refractive index of 2.504, and the birefringence is 0.350. Light that passes straight through the layers has indices of 2.524 and 2.662, which differ by 0.139. The least direct gap is only 0.27 eV in r²SCAN+rVV10, whose gaps are usually too narrow, so the electronic permittivity and the figures that grow with it may be too large. In our tests r²SCAN's ε∞ was 7% above measurement in GaAs, but 29% in Cu₂O, whose band edge has d states.", "Born charges in e, as means over directions: Ge +2.77 (principal values +1.50, +3.39 and +3.42), Se −1.22 (principal values −2.58, −0.57 and −0.51), S −1.55 (principal values −2.88, −0.92 and −0.85). For a shift and a field along c they are +1.50, −0.57 and −0.92.", "Static permittivity, with the ions free and the cell held: 10.0 along a, 11.2 along b and 5.59 along c, with a mean of 8.93. For a field straight across the layers the static permittivity is 5.59. Of the 2.67 that the ions add to the mean permittivity, 0.95 comes from the vibration at 313 cm⁻¹ (kinetic energy 71% S and 29% Ge), 0.92 from that at 243 cm⁻¹ (52% Ge and 48% Se) and 0.44 from that at 119 cm⁻¹ (83% S). The lowest vibration that adds 0.1 or more is at 80 cm⁻¹ (57% Se, 31% Ge and 12% S), and adds 0.27. The polar vibrations' mean frequency, weighted by what each adds and taken over inverse squares, is 163 cm⁻¹.", "Optical vibrations at Γ, without the longitudinal shift, in cm⁻¹: 80*, 119*, 243*, 264*, 313*, 416*. Those marked * are infrared-active. The lowest optical vibration's kinetic energy is 57% Se, 31% Ge and 12% S, and the highest one's 51% S and 45% Ge. With the field that a long polar wave brings, the highest frequency in any direction is 425 cm⁻¹.", "The remaining notes are on the crystal's structure and ground state.", "The crystal's relaxation began in space group P1 with 3 atoms in the primitive cell, and ended within 0.03 Å of the higher symmetry of space group Pmm2.", "In r²SCAN+rVV10, a gap as narrow as this crystal's is often half the real one, or less."]}, "run_times": {"this_property": ["r²SCAN+rVV10 finite-difference Γ-point phonons with their ground state (3 atoms, 480 k-points): 30 s on 16 vCPUs (AMD EPYC).", "r²SCAN DFPT permittivity and Born charges with their ground state (3 atoms, 480 k-points, further k-points of its own for the field's response): 41 s on 16 vCPUs (AMD EPYC).", "Together these used 19 vCPU-minutes."]}}